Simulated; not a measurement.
{"material": "anatase TiO₂ with 2 Al for Ti and 2 Ta for Ti in 8 formula units, in the lowest arrangement found, stress-free", "wanted": "its permittivity, soft modes and gap, as a capacitor's dielectric", "series": ["anatase TiO₂ with 2 Al for Ti in 8 formula units, made neutral, in the lowest arrangement found, stress-free: what makes it neutral changes", "anatase TiO₂ with 2 Al for Ti and 2 M for Ti in 8 formula units, in the lowest arrangement found, stress-free: M changes", "anatase TiO₂ with n times 1 Al for Ti and 1 Ta for Ti, in the lowest arrangement found, stress-free: the share changes", "anatase TiO₂ with 2 M for Ti and 2 Ta for Ti in 8 formula units, in the lowest arrangement found, stress-free: M changes"], "method": "Plane-wave PAW DFT in VASP 6.6.1 (a patched build, r10), at 0 K and without spin, in a neutral periodic cell, Ti₄Al₂Ta₂O₁₆. It has a cutoff of 600 eV, mostly the GW potentials, a correction for Pulay stress, and 8 k-points, moved a quarter of a step off Γ. The learned potential PET-MAD relaxed all 15 distinct arrangements of the added and missing atoms. It then searched for distortions from 241 shaken starts, and PBEsol relaxed its lowest 2 minima and went on from the lowest. The arrangements had two searches, of which the second and longer favoured symmetric ones, and replaced the first only if PBEsol put it 3 meV per formula unit lower. As the cell repeats, its added Ta and Al atoms form endless sheets of sites under 4 Å apart. Each functional relaxed the atoms and the lattice itself, and went on downhill wherever a vibration at Γ was unstable, alone or with a strain, whose stiffness was taken from the learned potential. So only distortions with this cell's period were tried. Force constants are by central differences: along all 69 directions in PBEsol, and along the soft and polar ones (12 in r²SCAN+rVV10 and 12 in the LDA) in the others, with PBEsol's between the rest. Optical permittivities and Born charges are by perturbation theory, which VASP doesn't have for meta-GGAs. So each permittivity that is labelled r²SCAN+rVV10 has that functional's structure and forces, but PBEsol's optical part and Born charges on that structure. For fields of 1 MV/cm, the atoms are relaxed at fixed strain under the field's forces on their zero-field Born charges, with the symmetry that the field leaves. Gaps are on a finer mesh through Γ. A hybrid's is for the r²SCAN+rVV10 structure, as PBEsol's gap there plus the hybrid's change from it on a coarse mesh. The dielectric-dependent hybrid is PBE0 with its share of exact exchange set to 1 over PBEsol's mean optical permittivity there.", "definitions": "Permittivities are relative and at fixed strain, for one domain with classical ions at 0 K, and have no part from moving walls, hopping defects or carriers. a, b and c are the conventional axes of the ideal anatase structure, as this cell deforms them. Where it shears them, values along a, b and c are along the three perpendicular directions that lie nearest to them. A mean is a third of the trace. A numerical range is for every force constant being 0.1 eV/Å² stiffer or softer, and a permittivity is given as over a value where a direction that carries a dipole is too flat to resolve. The permittivity between two fields is the change in electric displacement over the change in field, each applied to the relaxed cell. An axis's soft mode is the lowest transverse vibration that gives at least a tenth of the ions' permittivity along it, or else the one that gives most. Where several give about a tenth, a slight change in the forces can change which that is. A negative frequency is an imaginary one. A polar distortion is one that allows a polarisation which the ions on their ideal sites wouldn't, and may be only a dopant's off-centring. Shifts are from the nearest ideal sites, less the anions' mean shift. Their polarisation has no part from the electrons, and includes that of the atoms that move around a dopant or vacancy, which isn't ferroelectricity. Space groups hold within 0.012 Å, and coordinations are Hoppe's effective ones. A cell's framework is the bonds of the cations on Ti's sites, up to 1.3 times each one's mean length. The cell counts as its phase while it keeps most of the ideal framework's bonds, gains few others, and keeps roughly its shape, so it may be tilted, distorted, or rebuilt around a dopant.", "known_errors": ["Against measurements, where the first method is judged by marks that were set beforehand. In these checks alone, a cell with any polar distortion counts as having a 1/ε of 0, since none of the measured crystals is ferroelectric.", "1/ε of rutile, anatase, SnO₂ and GeO₂ at room temperature, in r²SCAN+rVV10, PBEsol and the LDA: 7 values are off by a mean 27%, 31% and 21%, or with signs −23%, −31% and −19% (mark 20%). That misses.", "1/ε of rutile, titanates and BaZrO₃ under 50 K, in r²SCAN+rVV10, PBEsol and the LDA: 6 values are off by a mean 32%, 49% and 31%, or with signs −27%, −49% and −2.7% (mark 20%). That misses.", "1/ε between undoped oxides or their axes, in r²SCAN+rVV10, PBEsol and the LDA: 20 changes are off by 23%, 24% and 26% of their mean size (mark 50%); the sign is right in 20, 20 and 20 of 20 (mark 80%). That passes. Scored again afterwards, with each polar cell's own permittivity: 20 changes are off by 24%, 26% and 26% of their mean size; the sign is right in 20, 19 and 20 of 20.", "1/ε with doping or alloying, in rutile, perovskites and MgO, where Al in rutile has only a sign, in r²SCAN+rVV10, PBEsol and the LDA: 7 changes are off by 132%, 122% and 136% of their mean size (mark 50%); the sign is right in 8, 5 and 7 of 10 (mark 80%). That misses. Scored again afterwards, with each polar cell's own permittivity: 7 changes are off by 62%, 72% and 63% of their mean size; the sign is right in 8, 6 and 7 of 10.", "SrTiO₃'s permittivity between ±1 MV/cm at room temperature, from a fit that is probably extrapolated, and which of two directions in rutile a field lowers more, in r²SCAN+rVV10, PBEsol and the LDA: 1 value is off by 39%, 54% and 17%, or with signs 39%, 54% and 17% (mark 30%); the sign is right in 1, 1 and 1 of 1 (mark 100%). That misses.", "Undoped oxides' soft modes at room temperature, in r²SCAN+rVV10, PBEsol and the LDA: 11 values are off by a mean 17%, 27% and 15%, or with signs −14%, −27% and −9% (mark 15%). That misses.", "Undoped oxides' lattice constants at room temperature, in r²SCAN+rVV10, PBEsol and the LDA: 12 values are off by a mean 0.2%, 0.3% and 1.2%, or with signs −0.2%, −0.3% and −1.2% (mark 0.5%). That passes.", "Undoped oxides' optical permittivity, which for the first method is PBEsol's on its structure, in r²SCAN+rVV10, PBEsol and the LDA: 7 values are off by a mean 15%, 16% and 15%, or with signs 15%, 16% and 15% (mark 10%). That misses.", "Undoped oxides' gaps, mostly optical ones, in HSE06, the dielectric-dependent hybrid, r²SCAN+rVV10, PBEsol and the LDA: 18 values are off by a mean 8%, 6%, 29%, 42% and 40%, or with signs −2.6%, 3.0%, −29%, −42% and −40% (mark 10%); 11 changes are off by 38%, 20%, 38%, 48% and 43% of their mean size (mark 50%); the sign is right in 10, 11, 10, 9 and 10 of 11 (mark 80%). That passes.", "A ferroelectric cell's permittivity is that of one frozen domain. So a dopant or strain that makes it more polar can lower it here, and yet raise it at room temperature, by bringing the Curie point nearer. No such permittivity has a check against measurements.", "A finer k-mesh moved a soft mode's force constant by up to 0.1 eV/Å² in rutile, anatase and SrTiO₃, which is about 3% of a permittivity of 100, and 30% of one of 1,000. Equivalent axes can differ by as much. Four cases were repeated whole on finer meshes, which moved their gaps by under 1%.", "In the first 63 repeats in Quantum ESPRESSO, with other potentials, PBEsol's 1/ε differed by a median 3%. Soft crystals differed more: KTaO₃'s permittivity was about 330 here and 2,500 there, and BaO's 109 and 75.", "A doped cell is one arrangement, and not an average over them. So the arrangement, and the cell's shape, can decide the sign of a change, and of a trend with the share.", "The learned potential slightly favours polar forms. Of the first 135 cells that were searched again from another seed, two ended lower, by 1 and 4 meV per formula unit. "], "static_permittivity_along_a_b_c": {"r²SCAN+rVV10": [30.5, 30.5, 19.3], "PBEsol": [33.2, 33.2, 20.1], "LDA": [29.3, 29.3, 19.3]}, "mean_static_permittivity": {"r²SCAN+rVV10": 26.8, "PBEsol": 28.8, "LDA": 26.0}, "principal_static_permittivities": {"r²SCAN+rVV10": [19.3, 28.6, 32.5], "PBEsol": [20.1, 30.9, 35.5], "LDA": [19.3, 27.5, 31.2]}, "optical_permittivity_along_a_b_c": {"PBEsol on the r²SCAN+rVV10 structure": [5.48, 5.48, 5.2], "PBEsol": [5.46, 5.46, 5.19], "LDA": [5.49, 5.49, 5.19]}, "along b (the most polarisable axis in PBEsol)": {"static_permittivity's_numerical_range": {"r²SCAN+rVV10": [30.2, 30.8], "PBEsol": [32.8, 33.6], "LDA": [29.1, 29.6]}, "permittivity_between_fields_of_±1_MV_per_cm": {"r²SCAN+rVV10": 30.4, "PBEsol": 33.1, "LDA": 29.3}, "polarisation_gained_in_each_field_uC_per_cm2": {"r²SCAN+rVV10": [2.61, 2.61], "PBEsol": [2.84, 2.84], "LDA": [2.51, 2.51]}, "energy_stored_in_each_field_J_per_cm3": {"r²SCAN+rVV10": [1.29, 1.29], "PBEsol": [1.41, 1.41], "LDA": [1.25, 1.25]}}, "soft_mode_along_a_b_c_per_cm": {"r²SCAN+rVV10": [226, 226, 371], "PBEsol": [216, 216, 359], "LDA": [229, 229, 373]}, "its_share_of_the_ions'_permittivity": {"r²SCAN+rVV10": [0.27, 0.27, 0.77], "PBEsol": [0.27, 0.27, 0.68], "LDA": [0.26, 0.26, 0.44]}, "the_cell's_lowest_and_highest_optical_vibration_per_cm": {"PBEsol": [65, 847]}, "gap_eV": {"r²SCAN+rVV10": 2.85, "PBEsol": 2.45, "LDA": 2.44, "HSE06": 4.03, "dielectric-dependent hybrid": 4.17}, "dielectric-dependent_hybrid's_share_of_exact_exchange": 0.186, "space_group": {"r²SCAN+rVV10": "C222", "PBEsol": "C222", "LDA": "C222"}, "a_b_c_A": {"r²SCAN+rVV10": [3.763, 3.763, 9.588], "PBEsol": [3.763, 3.763, 9.639], "LDA": [3.736, 3.736, 9.561]}, "angles_deg": {"r²SCAN+rVV10": [90.0, 90.0, 90.0], "PBEsol": [90.0, 90.0, 90.0], "LDA": [90.0, 90.0, 90.0]}, "volume_per_formula_unit_A3": {"r²SCAN+rVV10": 33.94, "PBEsol": 34.12, "LDA": 33.36}, "mean_polar_shift_of_Ti_along_a_b_c_A": {"r²SCAN+rVV10": [0.0, 0.0, 0.0], "PBEsol": [0.0, 0.0, 0.0], "LDA": [0.0, 0.0, 0.0]}, "what_explains_them_in_r²SCAN+rVV10": {"by_element": {"Ti": {"mean_bond_A": 1.946, "shortest_bond_A": 1.885, "coordination": 5.9, "largest_shift_A": 0.07, "mean_PBEsol_born_charge_along_a_b_c_e": [6.47, 6.47, 5.14]}, "Ta": {"mean_bond_A": 1.971, "shortest_bond_A": 1.958, "coordination": 6.0, "largest_shift_A": 0.0, "mean_PBEsol_born_charge_along_a_b_c_e": [5.81, 5.81, 6.56]}, "Al": {"mean_bond_A": 1.904, "shortest_bond_A": 1.887, "coordination": 6.0, "largest_shift_A": 0.0, "mean_PBEsol_born_charge_along_a_b_c_e": [3.58, 3.58, 3.47]}, "O": {"largest_shift_A": 0.05, "mean_PBEsol_born_charge_along_a_b_c_e": [-2.79, -2.79, -2.54]}}, "framework's_bonds": {"ideal": 48, "lost": 0, "new": 0}, "valence_edge": {"over_the_mean_potential_at_the_oxygen_cores_eV": 122.2, "elements'_shares": {"O": 0.96}}, "conduction_edge": {"over_the_mean_potential_at_the_oxygen_cores_eV": 125.05, "elements'_shares": {"Ti": 0.96}}}, "changes": {"from": "anatase TiO₂, stress-free", "1000 over the mean static permittivity": {"r²SCAN+rVV10": 16.3, "PBEsol": 15.4, "LDA": 16.1, "methods_agree_on_the_sign": "yes"}, "the permittivity between fields of ±1 MV/cm along the most polarisable axis": {"r²SCAN+rVV10": -26.9, "PBEsol": -29.5, "LDA": -23.8, "methods_agree_on_the_sign": "yes"}, "the gap, in eV": {"r²SCAN+rVV10": 0.3, "PBEsol": 0.31, "LDA": 0.33, "HSE06": 0.34, "dielectric-dependent hybrid": 0.67, "methods_agree_on_the_sign": "yes"}}, "r²SCAN+rVV10_structure": {"cell_A": [[3.762, 3.762, 0.0], [3.764, -3.764, 0.0], [0.0, 0.0, -9.588]], "fractional_positions": {"Ti": "0.0000 0.5137 0.5000; 0.5000 0.9863 0.5000; 0.0000 0.9863 0.0000; 0.5000 0.5137 0.0000", "Ta": "0.2500 0.2500 0.2500; 0.7500 0.2500 0.7500", "Al": "0.2500 0.7500 0.7500; 0.7500 0.7500 0.2500", "O": "0.9964 0.5061 0.2913; 0.0036 0.5061 0.7087; 0.0036 0.9939 0.7913; 0.5036 0.9939 0.2913; 0.2500 0.2500 0.0416; 0.2500 0.2500 0.4584; 0.4964 0.9939 0.7087; 0.9964 0.9939 0.2087; 0.2500 0.7500 0.5470; 0.2500 0.7500 0.9530; 0.4964 0.5061 0.7913; 0.7500 0.2500 0.5416; 0.7500 0.7500 0.0470; 0.7500 0.7500 0.4530; 0.7500 0.2500 0.9584; 0.5036 0.5061 0.2087"}}, "run_times": ["a search with the learned potential PET-MAD (24 atoms): 105 s on 16 vCPUs (AMD EPYC).", "a search with the learned potential PET-MAD (24 atoms): 154 s on 32 vCPUs (AMD EPYC).", "PBEsol relaxation in VASP, 3 runs (24 atoms): 104 to 258 s each on 16 vCPUs (AMD EPYC, Intel Xeon).", "PBEsol forces on displaced atoms in VASP, 2 runs (24 atoms): 455 to 554 s each on 16 vCPUs (AMD EPYC, Intel Xeon).", "r²SCAN+rVV10 relaxation in VASP (24 atoms): 595 s on 16 vCPUs (AMD EPYC).", "PBEsol permittivity and Born charges by perturbation theory in VASP, 2 runs (24 atoms): 688 to 762 s each on 16 vCPUs (AMD EPYC).", "r²SCAN+rVV10 forces on displaced atoms in VASP, 3 runs (24 atoms): 480 to 664 s each on 16 vCPUs (AMD EPYC, Intel Xeon).", "r²SCAN+rVV10 relaxation under constant forces in VASP (24 atoms): 425 s on 16 vCPUs (Intel Xeon).", "r²SCAN+rVV10 levels on a fine mesh in VASP (24 atoms): 568 s on 16 vCPUs (Intel Xeon).", "PBEsol relaxation under constant forces in VASP (24 atoms): 144 s on 16 vCPUs (AMD EPYC).", "PBEsol levels on a fine mesh in VASP, 2 runs (24 atoms): 384 to 408 s each on 16 vCPUs (AMD EPYC).", "LDA relaxation in VASP (24 atoms): 169 s on 16 vCPUs (AMD EPYC).", "LDA forces on displaced atoms in VASP, 2 runs (24 atoms): 115 to 403 s each on 16 vCPUs (AMD EPYC).", "LDA permittivity and Born charges by perturbation theory in VASP (24 atoms): 392 s on 16 vCPUs (Intel Xeon).", "LDA relaxation under constant forces in VASP (24 atoms): 85 s on 16 vCPUs (Intel Xeon).", "LDA levels on a fine mesh in VASP (24 atoms): 228 s on 16 vCPUs (Intel Xeon).", "HSE06 single point in VASP (24 atoms): 2,051 s on 32 vCPUs (AMD EPYC).", "dielectric-dependent hybrid single point in VASP (24 atoms): 707 s on 32 vCPUs (AMD EPYC)."]}